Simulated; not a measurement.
{"formula": "K3NpPu3S8", "space_group": "R-3m", "property": "Bader charges", "method": {"name": "r²SCAN+rVV10, with Bader's analysis of the density", "program": "our DFT code", "known_error": "In our tests on over 100 crystals, our DFT code's and VASP's mean charges of an element differed by 0.01 e in the median, and by about 0.3 e at most, in perchlorates, where our DFT code's match a calculation with all the electrons."}, "notes": ["Sites are numbered by element in the order of the structure's list, and are given only where an element's atoms differ by 0.05 e or more.", "A Bader charge is not an oxidation state: in a salt it's usually smaller, and in an alloy it also counts how the atoms share the space.", "Our own script averages the atoms' charges, and gives any maximum of the density on a bond between two like atoms of a non-metal or metalloid to those atoms.", "The values leave out spin–orbit coupling.", "The remaining notes are on the crystal's structure and ground state.", "A partly filled 5f shell has several states in r²SCAN, and a calculation can end in one that is up to 0.1 eV per atom above the lowest, with another gap and another ranking of the magnetic orders.", "The ground state's moments on neptunium and plutonium are the spins alone, without the orbital moments that spin–orbit coupling brings. The real moments on neptunium and plutonium, and their order, may be quite different, or they may vanish.", "r²SCAN puts the filled 5f levels of neptunium and plutonium too high and the empty ones too low, so the real gap may be much wider than r²SCAN's.", "With spin–orbit coupling a gap in r²SCAN+rVV10 is usually too narrow, so it needn't be nearer the real one than the gap without.", "r²SCAN+rVV10 can choose the wrong magnetic order, or give one to a crystal that really has none."], "caution": "The crystal's structure or ground state is in some doubt; see the notes after the results.", "values": {"mean_charges_e": {"K": 0.82, "Np": 2.02, "Pu": 1.83, "S": -1.25}, "charges_of_unlike_sites_e": {"S1": -1.3, "S2": -1.23}, "mean_basin_volumes_Å3": {"K": 21.6, "Np": 19.2, "Pu": 20.8, "S": 33.5}}, "structure": {"cell": {"a": 8.207, "c": 21.852}, "sites": [["K", "9d", 0.5, 0, 0.5], ["Np", "3a", 0, 0, 0], ["Pu", "9e", 0.5, 0, 0], ["S", "6c", 0, 0, 0.2653], ["S", "18h", 0.1616, 0.8384, 0.0661]], "relaxed_in": "r²SCAN+rVV10", "starting_structure": "a calculated one from the Alexandria database"}, "ground_state": {"method": "r²SCAN+rVV10", "program": "our DFT code", "energy_above_hull_meV_per_atom": 8, "magnetic_order": "ferromagnetic", "kind_of_order_is_decided_in_this_method": false}, "notes_on_the_results": {"notes": ["The basins leave out 2% of the cell, where the density is under 0.001 electrons per bohr³.", "The remaining notes are on the crystal's structure and ground state.", "The magnetic order is undecided, since the states that were compared may fill their orbitals differently."]}, "run_times": {"this_property": ["Our DFT code, r²SCAN+rVV10 single point with Bader charges (15 atoms, 98 k-points, spin-polarised): 52 s on 16 vCPUs (Intel Xeon)."]}}